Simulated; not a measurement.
{"formula": "Ti4Zn5Al2", "space_group": "P2/m", "property": "magnetic ground state among collinear orders", "method": {"name": "r²SCAN", "program": "our DFT code", "known_error": "On metals with no moment on V to Ni or in an f shell in our tests, it told rightly whether a magnet has a net moment or is an antiferromagnet in 4 of 7, gave moments to 7 of 18 that have no magnetic order, and made weak magnets' moments several times too large. Its competing phases and elements may have used any of our builds. Put on one zero, their energies agreed within 0.13 meV per atom in nine of ten, but about one magnetic run in fifty ended in another state."}, "notes": ["The moments are spins alone, and a site's is that within a sphere whose radius is about 0.4 of its atom's shortest bond.", "A label such as Ti1 counts that element's sites, in the structure's order.", "r²SCAN can give a metal moments that are too large, or that the real one lacks, and can choose the wrong order."], "caution": "Some of these results are doubtful; see the notes after them.", "values": {"magnetic_order": "antiferromagnetic", "kind_of_order_is_decided_in_this_method": false, "net_moment_μB_per_formula_unit": 0.0, "site_moments_μB": {"Ti1": [0.65, -0.65], "Ti2": [0.76, -0.76]}, "list_of_orders": [{"order": "spins opposed in none of the Ti2–Ti2 pairs at 2.76 Å, all of the Ti1–Ti1 pairs at 2.85 Å, none at 2.87 Å, all at 4.14 Å, all of the Ti1–Ti2 pairs at 4.14 Å and all of the Ti2–Ti2 pairs at 7.27 Å", "energy_meV_per_magnetic_atom": -1.0}, {"order": "the ground state's order (spins opposed in none of the Ti2–Ti2 pairs at 2.76 Å, none of the Ti1–Ti1 pairs at 2.85 Å, none at 2.87 Å, all at 4.14 Å, all of the Ti1–Ti2 pairs at 4.14 Å and all of the Ti2–Ti2 pairs at 7.27 Å)", "energy_meV_per_magnetic_atom": -0.4}, {"order": "spins opposed in none of the Ti2–Ti2 pairs at 2.76 Å, all of the Ti1–Ti1 pairs at 2.85 Å, none at 2.87 Å, none at 4.14 Å, all of the Ti1–Ti2 pairs at 4.14 Å and none of the Ti2–Ti2 pairs at 7.27 Å", "energy_meV_per_magnetic_atom": -0.4}, {"order": "parallel spins (0.3 to 0.7 μB on Ti)", "energy_meV_per_magnetic_atom": 0}, {"order": "spins opposed in all of the Ti2–Ti2 pairs at 2.76 Å, none of the Ti1–Ti1 pairs at 2.85 Å, all at 2.87 Å, none at 4.14 Å, all of the Ti1–Ti2 pairs at 4.14 Å and none of the Ti2–Ti2 pairs at 7.27 Å (0.3 to 0.6 μB on Ti)", "energy_meV_per_magnetic_atom": 21}]}, "structure": {"cell": {"a": 6.746, "b": 2.858, "c": 8.937, "beta": 93.72}, "sites": [["Ti", "2m", 0.1977, 0, 0.5514], ["Ti", "2m", 0.3541, 0, 0.0979], ["Zn", "1b", 0, 0.5, 0], ["Zn", "2n", 0.0746, 0.5, 0.2855], ["Zn", "2n", 0.2932, 0.5, 0.8301], ["Al", "2n", 0.4463, 0.5, 0.3614]], "relaxed_in": "r²SCAN", "starting_structure": "a calculated one from the Alexandria database"}, "ground_state": {"method": "r²SCAN", "program": "our DFT code", "energy_above_hull_meV_per_atom": 107}, "repeats": [{"of": "relaxation and ground state", "report": ["VASP relaxed Ti₄Zn₅Al₂ again in r²SCAN, from our DFT code's structure but with its own starting spins, with VASP's own PAW files and energies of the elements. Our DFT code's values are in brackets.", "It has space group P2/m, with a = 6.752 Å (6.746 Å), b = 2.856 Å (2.858 Å), c = 8.955 Å (8.937 Å), β = 93.86° (93.72°), and no atom shifted by more than 0.021 Å within the cell.", "Formation energy: −0.243 eV per atom (−0.238).", "Volume: 15.66 Å³ per atom (15.63).", "Gap: 0.00 eV (0.00).", "Net moment: 0.09 μB per formula unit (0.00).", "Largest site moment: 0.77 μB (0.76).", "Magnetism: ferrimagnetic, with a net moment of 0.09 μB per formula unit (μ₀M = 0.006 T). Spins are parallel out to 3.97 Å, and opposed in all of the Ti1–Ti2 pairs at 4.21 Å and in all at 4.25 Å. The moments within atomic spheres, whose radii are about 0.4 of each atom's shortest bond and so grow with it, are Ti1 −0.74, Ti2 0.77 μB.", "This is the lowest state found from 33 collinear starts. On the structure relaxed from parallel spins, rougher runs with fewer k-points give the states these energies in meV per Ti, by the share of pairs that are opposed: this order (none of Ti1–Ti1 at 2.75 Å, none at 2.86 Å, all of Ti1–Ti2 at 4.21 Å and all at 4.25 Å), 0; none of Ti1–Ti1 at 2.75 Å, none at 2.86 Å, all of Ti1–Ti2 at 4.21 Å and none at 4.25 Å, +5.6; none of Ti1–Ti1 at 2.75 Å, none at 2.86 Å, none of Ti1–Ti2 at 4.21 Å and all at 4.25 Å, +8.9; all of Ti1–Ti1 at 2.75 Å, none at 2.86 Å, all of Ti1–Ti2 at 4.21 Å and none at 4.25 Å (0.3 to 0.8 μB on Ti), +19.5. Some spins of a parallel start turned over by themselves, so there is no relaxed parallel state to compare with. The list leaves out further states, from +9.8 up."], "run_times": {"this_calculation": ["VASP, r²SCAN single point, 2 runs (11 atoms, light settings): 5.5 min (30 k-points, spin-polarised) and 6.2 min (192 k-points) on 4 vCPUs (AMD EPYC).", "VASP, r²SCAN single point, 38 runs (spin-polarised): from 5.4 min (11 atoms, 192 k-points, light settings) to 1.9 h (22 atoms, 96 k-points, light settings) on 16 vCPUs, summing to 19 h.", "The learned potential PET-OMat, finite-difference Hessian to precondition DFT's relaxation, 3 runs: from 9 s (11 atoms) to 15 s (22 atoms) on 4 vCPUs, summing to 34 s.", "VASP, r²SCAN relaxation (11 atoms, 140 k-points, spin-polarised, 3 steps): 48 min on 16 vCPUs (AMD EPYC).", "VASP, r²SCAN relaxation, 2 runs (22 atoms, spin-polarised): 34 min (147 k-points, 2 steps) and 41 min (72 k-points, 3 steps) on 32 vCPUs (AMD EPYC).", "VASP, r²SCAN single point with band energies (11 atoms, 294 k-points, bands at 216 k-points, spin-polarised): 60 min on 16 vCPUs (Intel Xeon).", "Together these used 370 vCPU-hours."]}}], "notes_on_the_results": {"notes": ["By their coarse meshes of k-points, the list's energies can be several meV off.", "The magnetic order is undecided, since the lowest states are too close to rank with confidence. One of them has a net moment of 1.0 μB per formula unit, and the values are for another. Spins are parallel out to 3.98 Å, and opposed in all of the Ti1–Ti2 pairs at 4.21 Å and in all of the Ti1–Ti1 pairs at 4.24 Å. The spins form (101) layers 1.3 to 2.6 Å apart, three up and three down.", "This is the lowest state found from 36 collinear starts. The list's distances and energies, per Ti, are from rougher runs with fewer k-points, on the structure relaxed from parallel spins. With the two compared states relaxed and with the full k-points, this state lies 2.4 meV per Ti below parallel spins. The order that is lowest in the list ends 0.4 meV per Ti above this one. The list leaves out further states, from +1.9 up."]}}